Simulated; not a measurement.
{"formula": "BaB2S4", "space_group": "Cc", "property": "Seebeck coefficient against doping and temperature", "of": {"carriers": "holes"}, "method": {"name": "Boltzmann equation at a constant relaxation time, on HSE06's bands with spin–orbit coupling, as our own script fitted them to its levels and r²SCAN's", "program": "The DFT code and BoltzTraP2 26.3.1"}, "notes": ["BoltzTraP2 interpolated the bands from 206 k-points that symmetry leaves distinct, and misses further points near the edges by about 1 meV.", "Each mass is that of one parabolic band with as many holes and the same conductivity or Seebeck coefficient.", "The values without an axis are for grains of all orientations side by side. In so low a symmetry the axes are the conductivity's principal ones, which are found anew at each doping and temperature.", "While one sign of carrier conducts, the coefficient depends on how the relaxation time changes with energy, and not on its length. The second set of values has scattering in proportion to the density of states, which in doped crystals missed measurements by more, nearly always falling short, and sometimes had the wrong sign.", "Doping only moves the Fermi level in the static crystal's bands, which is crude at 10²¹ per cm³. Phonon drag and polarons are left out, and whether the crystal can be so doped or so heated isn't calculated.", "The remaining notes are on the crystal's structure and ground state.", "The gap in r²SCAN is typically 20 to 30% too narrow, by our tests."], "caution": "Some of these results are doubtful; see the notes after them.", "structure": {"cell": {"a": 6.744, "b": 15.818, "c": 6.059, "beta": 110.32}, "sites": [["Ba", "4a", 0, 0.1539, 0], ["B", "4a", 0.0714, 0.481, 0.9009], ["B", "4a", 0.312, 0.1331, 0.5866], ["S", "4a", 0.1202, 0.2154, 0.5373], ["S", "4a", 0.2484, 0.4875, 0.7144], ["S", "4a", 0.3165, 0.0497, 0.7935], ["S", "4a", 0.4771, 0.1351, 0.4037]], "relaxed_in": "r²SCAN", "starting_structure": "a measured one from the Crystallography Open Database"}, "values": {"net_doping_per_cm3": [1e+18, 1e+19, 1e+20, 1e+21], "seebeck_coefficient_microvolt_per_K": {"300 K": [694, 496, 304, 135], "600 K": [775, 576, 378, 183], "900 K": [806, 607, 409, 210]}, "seebeck_coefficient_with_scattering_by_density_of_states_microvolt_per_K": {"300 K": [590, 393, 206, 81], "600 K": [711, 513, 318, 139], "900 K": [766, 568, 370, 179]}, "seebeck_coefficient_by_axis_microvolt_per_K": {"best conducting": {"300 K": [704, 506, 312, 135], "600 K": [775, 577, 379, 182], "900 K": [803, 604, 406, 206]}, "second": {"300 K": [659, 462, 272, 149], "600 K": [790, 592, 394, 198], "900 K": [819, 621, 422, 223]}, "third": {"300 K": [711, 513, 319, 123], "600 K": [757, 559, 362, 171], "900 K": [798, 600, 402, 206]}}, "conductivity_over_relaxation_time_1e18_per_ohm_m_s": {"300 K": [0.0096, 0.096, 0.94, 8.3], "600 K": [0.0071, 0.071, 0.71, 6.4], "900 K": [0.0055, 0.055, 0.54, 5.0]}, "conductivity_over_relaxation_time_by_axis_1e18_per_ohm_m_s": {"best conducting": {"300 K": [0.016, 0.16, 1.6, 15], "600 K": [0.012, 0.12, 1.2, 11], "900 K": [0.0093, 0.093, 0.92, 8.5]}, "second": {"300 K": [0.0073, 0.073, 0.68, 5.3], "600 K": [0.0047, 0.047, 0.47, 4.5], "900 K": [0.0039, 0.039, 0.39, 3.7]}, "third": {"300 K": [0.0056, 0.056, 0.56, 5.0], "600 K": [0.0044, 0.044, 0.43, 3.7], "900 K": [0.0032, 0.032, 0.32, 2.9]}}, "fermi_level_below_the_valence_band_top_eV": {"300 K": [-0.14, -0.08, -0.01, 0.07], "600 K": [-0.35, -0.23, -0.11, 0.03], "900 K": [-0.57, -0.4, -0.22, -0.03]}, "conductivity_mass_in_electron_masses": {"300 K": [2.9, 2.9, 3.0, 3.4], "600 K": [4.0, 4.0, 4.0, 4.4], "900 K": [5.2, 5.2, 5.2, 5.6]}, "seebeck_mass_in_electron_masses": {"300 K": [4.7, 4.7, 4.9, 5.3], "600 K": [4.4, 4.4, 4.4, 4.2], "900 K": [3.7, 3.7, 3.7, 3.5]}, "highest_power_factor_over_relaxation_time_1e10_W_per_m_K2_s": {"300 K": 15, "600 K": 22, "900 K": 22}, "doping_at_that_power_factor_per_cm3": {"300 K": 8e+20, "600 K": 1e+21, "900 K": 1e+21}, "seebeck_coefficient_at_that_power_factor_microvolt_per_K": {"300 K": 151, "600 K": 187, "900 K": 210}, "gap_of_these_bands_eV": 3.68}, "ground_state": {"method": "r²SCAN", "program": "dft", "energy_above_hull_meV_per_atom": 0, "magnetic_order": "none"}, "notes_on_the_results": {"notes": ["The bands are r²SCAN's, corrected by a fit to HSE06's own levels at 43 k-points. Near the edges the fit misses a point that is left out of it by about 4 meV, on average.", "The bands have a gap of 3.68 eV, against a gap of 3.04 eV in r²SCAN with spin–orbit coupling.", "Within 0.3 eV of their top, the valence bands have maxima at the zone-boundary point k = (0, 1, 0) (one valley), at Γ (one valley, 0.03 eV lower), at a point near k = (0, 0.53, 0) (2 valleys, with one spin, 0.10 eV lower), at a point near k = (0.3, 1, −0.4) (2 valleys, 0.19 eV lower) and further off at other points. Here k is in the reciprocal axes of the conventional cell. Valleys with a barrier of under 15 meV between them count as one. Where the coupling parts the spins, a valley that is named for a point may lie beside it.", "The highest power factor is sought among the dopings of 10¹⁷ to 10²¹ per cm³ that give the coefficient the carriers' own sign, and leave the Fermi level within 0.5 eV of the gap. At 900 K it is still rising at one of those limits."], "on_the_method": {"known_error": "In our only tests with gaps over 1 eV in r²SCAN, on three oxides and TiCoSb, whose gaps reach 2.2 eV, it fell short of all 14 measured coefficients, typically by a third."}}, "run_times": {"this_property": ["r²SCAN+SOC single point with band energies, 7 runs (14 atoms, 36 k-points): from 14 s (bands at 8 k-points) to 60 s (bands at 93 k-points) on 16 vCPUs (AMD EPYC), summing to 3.6 min.", "Gaussian-process model of a hybrid's correction to the bands, 3 runs: 2 to 3 s each on 4 vCPUs (Intel Xeon), summing to 7 s.", "HSE06+SOC single point with band energies, 2 runs (14 atoms, 20 k-points, light settings): 3.8 min (bands at 15 k-points) and 5.2 min (bands at 19 k-points) on 16 vCPUs (AMD EPYC).", "BoltzTraP2, band interpolation and Boltzmann transport (14 atoms, 20 bands, 206 irreducible k-points): 7 s on 4 vCPUs (Intel Xeon).", "BoltzTraP2, band interpolation and search for valleys (14 atoms, 20 bands, 206 irreducible k-points): 3 s on 4 vCPUs (Intel Xeon).", "Together these used 3.4 vCPU-hours."]}}